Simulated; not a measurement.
{"guest": "C", "face": "Al₃Ta(110)", "about": "C in place of Ta, from the face inwards. That bears on whether it gathers at the face of a growing film of Al3Ta, or is buried in it. The face was cut from the crystal with a = 3.85, c = 8.55 Å, with Al outermost.", "method": "Plane-wave PAW DFT in VASP 6.6.1, with its usual datasets at 450 eV. rev-vdW-DF2 made the structures, from the proposals of the learned potential PET-MAD. RPBE, BEEF-vdW and r²SCAN+rVV10 are single points on those, with all lengths scaled to each one's own lattice. The face is an ideal one, in a small cell with no other defect, and energies are electronic unless they say otherwise. The slab is Al42Ta12, 10.8 Å thick with its lowest 18 atoms held, in a cell of 0.70 nm² by 24.4 Å. Its k-mesh is 3×3 for structures and 4×4 shifted for energies, which are extrapolated from a Gaussian smearing of 0.2 eV, and have a dipole correction. The slab's runs have no spin, and each state was tested for a magnet from one start in rev-vdW-DF2. Against rev-vdW-DF2's, lengths are +0.9% in RPBE, +0.2% in BEEF-vdW, -0.5% in r²SCAN+rVV10. The guest is counted from CH4 less 2 H2, in the gas, and the atom that it replaces from solid Ta, which needn't be in equilibrium with this compound.", "search": "One Ta atom was replaced in each of 2 of its planes. At each site, PET-MAD relaxed 32 starts up to 1.5 Å off the site, and DFT the lowest one or two that stayed within 2.4 Å of it and left the other atoms on theirs. Any structure in which whole planes of the film had slid was set aside, even if lower, since these values are for the unfaulted film. The guest may be lower between the atoms, on top of the face, or where a neighbour has filled the site, none of which is sought here, and nor is any barrier.", "known_errors": ["Our check against measurements, mostly quoted ones, had only lone atoms in pure metals, with no halogen and only two on a lattice site. It added the interstitials' zero-point energies. For the deepest H's energy against the enthalpy of solution in the bulk, in 14 cases (H), rev-vdW-DF2 was off by a mean 0.11 eV (24% of their mean size), and by 21% in the changes between them, which met our mark. The first figure is 42% in RPBE, 52% in BEEF-vdW and 23% in r²SCAN+rVV10. For the face's state against the deepest, beside the enthalpy of segregation, in 15 cases (C, S, Si and H), rev-vdW-DF2 was off by a mean 0.29 eV (23% of their mean size), and by 56% in the changes between them, which missed our mark. The first figure is 25% in RPBE, 25% in BEEF-vdW and 30% in r²SCAN+rVV10. Those on a lattice site were off by 0.70 eV (50%) and 0.75 eV (79%), against measurements that we had marked beforehand as weak.", "In random samples, the differences between a case's states and tops moved by a mean 0.01 eV (1% of their mean size) and at most 0.10 eV, in 174 cases, with two more k-points each way in rev-vdW-DF2. Lone atoms' formation energies then moved by a mean 0.01 eV (1% of their mean size) and at most 0.14 eV, in 171 cases. The Bader charges' grid wasn't tested.", "Our DFT code, a second code with its own datasets, differed on the energies between states and tops by a mean 0.02 eV (1% of their mean size) and at most 0.14 eV, in 122 cases, and in r²SCAN+rVV10 by a mean 0.02 eV (1% of their mean size) and at most 0.15 eV, in 122 cases. It didn't repeat the formation energies.", "On lattice sites, a larger slab moved those differences in rev-vdW-DF2 by a mean 0.11 eV (13% of their mean size) and at most 0.53 eV, in 18 cases, and the formation energies by a mean 0.09 eV (5% of their mean size) and at most 0.59 eV, in 20 cases.", "Between the atoms, a larger slab moved those differences in rev-vdW-DF2 by a mean 0.08 eV (4% of their mean size) and at most 0.37 eV, in 9 cases, and the formation energies by a mean 0.05 eV (4% of their mean size) and at most 0.20 eV, in 9 cases.", "With three times the starts, on the same potential, 1 of 119 states and 1 of 15 tops were new or over 0.05 eV lower."], "sites": [{"site_under_the_outermost_atoms_Å": 1.3, "the_guest_lies": "beside or over the vacancy, rather than in it", "formation_energy_eV": {"rev-vdW-DF2": 4.19, "RPBE": 4.77, "BEEF-vdW": 4.55, "r²SCAN+rVV10": 4.94, "range": "0.75 eV, 16% of their mean size", "signs": "agree"}, "energy_over_that_at_4.0_Å_eV": {"rev-vdW-DF2": -0.1, "RPBE": 0.05, "BEEF-vdW": -0.07, "r²SCAN+rVV10": -0.02, "range": "0.15 eV, of values near zero", "signs": "differ"}, "in_rev-vdW-DF2": {"move_off_the_site_Å": 1.77, "height_over_the_clean_face's_outermost_atoms_Å": -2.42, "nearest_neighbours_Å": {"Al": [2.0, 2.05, 2.12, 2.12], "Ta": [2.12]}, "bader_charge_e": -2.62, "largest_move_of_a_film_atom_Å": 0.34, "it_and_its_neighbours_Å": "C 0.00 0.00 -2.42; Al 0.00 -1.46 -3.79; Al 0.00 1.21 -0.76; Ta 0.00 1.38 -4.02; Al -2.12 -0.02 -2.51; Al 2.12 -0.02 -2.52"}}, {"site_under_the_outermost_atoms_Å": 4.0, "the_guest_lies": "beside or over the vacancy, rather than in it", "formation_energy_eV": {"rev-vdW-DF2": 4.29, "RPBE": 4.72, "BEEF-vdW": 4.62, "r²SCAN+rVV10": 4.96, "range": "0.67 eV, 14% of their mean size", "signs": "agree"}, "in_rev-vdW-DF2": {"move_off_the_site_Å": 1.85, "height_over_the_clean_face's_outermost_atoms_Å": -2.63, "nearest_neighbours_Å": {"Al": [1.96, 2.07, 2.11, 2.11], "Ta": [2.13]}, "bader_charge_e": -2.61, "largest_move_of_a_film_atom_Å": 0.18, "it_and_its_neighbours_Å": "C 0.00 0.00 -2.63; Al 0.00 1.39 -4.02; Al 0.00 -1.28 -1.01; Al -2.11 0.06 -2.61; Al 2.11 0.06 -2.61; Ta 0.00 1.46 -1.08"}}], "run_times": ["rev-vdW-DF2 single points on a crystal at several volumes in VASP, 2 runs (1 to 4 atoms): 398 to 444 s each on 16 vCPUs (AMD EPYC).", "RPBE single points on a crystal at several volumes in VASP, 2 runs (1 to 4 atoms): 25 to 73 s each on 16 vCPUs (AMD EPYC).", "BEEF-vdW single points on a crystal at several volumes in VASP, 2 runs (1 to 4 atoms): 386 to 571 s each on 16 vCPUs (AMD EPYC).", "r²SCAN+rVV10 single points on a crystal at several volumes in VASP, 2 runs (1 to 4 atoms): 97 to 232 s each on 16 vCPUs (AMD EPYC).", "a search with the learned potential PET-MAD, 3 runs (54 atoms): 43 to 76 s each on 16 vCPUs (AMD EPYC, Intel Xeon).", "rev-vdW-DF2 relaxation of a slab in VASP, with the learned potential PET-MAD choosing the steps, 5 runs (54 atoms): 358 to 706 s each on 16 vCPUs (AMD EPYC, Intel Xeon).", "rev-vdW-DF2 single point on a slab in VASP, with Bader's charges by critic2, 3 runs (54 atoms): 293 to 592 s each on 16 vCPUs (AMD EPYC, Intel Xeon).", "RPBE, BEEF-vdW and r²SCAN+rVV10 single points on a slab in VASP, 3 runs (54 atoms): 1,092 to 2,281 s each on 16 vCPUs (AMD EPYC).", "rev-vdW-DF2 test for spin in VASP, 3 runs (54 atoms): 817 to 876 s each on 16 vCPUs (AMD EPYC, Intel Xeon).", "rev-vdW-DF2 relaxation of a molecule, and its single points in four functionals, in VASP, 2 runs (2 to 5 atoms): 132 to 153 s each on 16 vCPUs (AMD EPYC)."]}